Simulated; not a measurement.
{"property": "binding energies and charge levels of a defect pair", "host": "crystalline InGaZnO₄, with Ga and Zn ordered in rows", "formula": "InGaZnO4", "space_group": "P2/m", "defect": "Mg on a site of Zn next to a vacancy of In", "symbol": "Mg_Zn–v_In", "method": "The defects' values and the gaps are calculated by DFT, and not measured. The main ones are the hybrid HSE06's, with PBE0's and r²SCAN's beside them where those were obtained. The program is the DFT code, a plane-wave PAW code, at 420 eV, with one mean-value k-point in each supercell. In every functional the cell is held at r²SCAN's lattice, and the host's sites and the distances between them are r²SCAN's. At each charge r²SCAN relaxed many starts in the small cell (sites, bonds made or broken, spins and random moves), and the best of those in the main cell. HSE06 then relaxed the best few at the charges that might be stable, with further starts where a carrier might settle on one atom. PBE0, whose gap is wider, relaxed HSE06's lowest states again. Charged cells have Kumagai and Oba's correction (Phys. Rev. B 89, 195205), by our own code, with the static permittivity. Band edges are the perfect crystal's in the same functional, a hybrid's from a coarse mesh plus r²SCAN's change to a fine one, and they aren't shifted to the measured gap. As a check of the size, r²SCAN's lowest structures were relaxed again in the large cell. There is no spin–orbit coupling, dispersion term or vibrational energy. Each run's spin is collinear and fixed. Open shells with no net spin were tried only on dangling bonds in a covalent crystal, or where some moments had turned over by themselves. Holes on separate anions were mostly tried only with parallel spins, so their net spin is undecided.", "known_error": "Against 60 measured levels of pairs, most of them in Si and none a deep one in an oxide, this method's HSE06 missed by 0.09 eV on average and by at most 0.42, so close levels or spins may be in the wrong order, and 14 of the 60 came out metastable or at or beyond a band's edge. Against 18 measured binding energies HSE06 missed by 0.21 eV on average and by at most 0.74, nearly always binding too strongly. Other functionals' values weren't checked against measurements. Levels in wide-gap oxides and nitrides are probably less sure, since they move with the share of exact exchange. The large cell moved about 95% of r²SCAN's levels and bindings by 0.09 eV or less, though it tends to move a layered host's further. Searching 61 defects again, with three times the random moves, found a lower state in HSE06 for 5 of them, by 0.2 to 0.5 eV, and at 7 of 183 stable charges.", "definitions": "The two parts are nearest neighbours of their kinds of site, and an interstitial lies beside its partner or on an atom beside it. A binding energy is the separate parts' energy less the pair's, so it's positive where they attract. At a fixed charge the parts share it in the cheapest way that their counted states allow, which may leave a hole (h⁺) or an electron (e⁻) to the crystal. At a given Fermi level each has its own stable charge, and electrons come and go at that level. A neutral defect is the lowest of its neutral state and its charged ones with their carriers given to the crystal, at the band's edge or self-trapped. Each charge has the lowest sites, shape and spin that were found for it, so a level may join states on unlike sites. Levels are thermodynamic. Stable charges, structures and unlabelled values are HSE06's. A level at or just beyond an edge is of a localised state, and may lie inside the real gap, above all where HSE06's is too narrow. Another functional's values are for the same charges, from its own valence band, and may lie outside its own gap. They're left out where no such state was obtained in it, or its lowest isn't counted. A state isn't counted if a carrier has over 30% of its weight spread on the far half of the atoms, so shallow, hydrogen-like levels are missing, and such a donor or acceptor shows as charged across the gap. Nor is one in which the host breaks down at an extreme charge, by joining its anions with more holes than the parts bring or by further atoms leaving their sites, though most that have a milder charge's shape do count, as do most pairs with v_O at +2. Such states weren't searched in full. A state's energy is its cell's less the perfect cell's, with its electrons exchanged at the valence band's top and no reservoir for its atoms. Its nearest atoms are in Å from its middle. An atom's moment is the spin in its share of the cell, which can be a neighbour's dangling bond's. A small v is a vacancy.", "notes_with_values_in_HSE06_unless_they_name_another_method": ["Some of these results are doubtful; see the notes after them."], "band_gap_eV": {"HSE06": 2.98, "PBE0": 3.68, "r2SCAN": 1.78}, "binding_energies": {"at_fixed_charge": [{"reaction": "Mg_Zn(0) + v_In(0) → Mg_Zn–v_In(0)", "binding_eV": {"HSE06": -0.25, "PBE0": -0.25, "r2SCAN": -0.25, "r2SCAN_in_the_large_cell": -0.34}}, {"reaction": "Mg_Zn(0) + v_In(-2) → Mg_Zn–v_In(-2)", "binding_eV": {"HSE06": 0.03, "PBE0": 0.03, "r2SCAN": -0.09, "r2SCAN_in_the_large_cell": -0.06}}, {"reaction": "Mg_Zn(0) + v_In(-3) → Mg_Zn–v_In(-3)", "binding_eV": {"HSE06": -0.04, "PBE0": -0.04, "r2SCAN": -0.04, "r2SCAN_in_the_large_cell": 0.01}}], "by_fermi_level_in_HSE06": [{"fermi_level": "the valence band's top", "reaction": "Mg_Zn(0) + v_In(0) → Mg_Zn–v_In(0)", "doubt": "Undecided, since in HSE06 it would move by +0.9 eV with the rearranged states that aren't counted.", "binding_eV": {"HSE06": -0.25}}, {"fermi_level": "mid-gap", "reaction": "Mg_Zn(0) + v_In(-3) → Mg_Zn–v_In(-2) + e⁻", "binding_eV": {"HSE06": -0.01}}, {"fermi_level": "the conduction band's bottom", "reaction": "Mg_Zn(0) + v_In(-3) → Mg_Zn–v_In(-3)", "binding_eV": {"HSE06": -0.04}}], "between_neutral_defects_in_HSE06": {"binding_eV": {"HSE06": -0.25}, "with_their_carriers_in_the_crystal": []}, "further_apart_in_r2SCAN": {"charge": -3, "about": "Some pairings beyond nearest neighbours, on the nearest pair's kinds of site, each relaxed once at its spin, with no search. A negative energy means that it's bound more strongly.", "pairings": [{"sites_apart_Å": 4.85, "energy_above_the_nearest_pair_eV": {"r2SCAN": -0.02}}, {"sites_apart_Å": 4.86, "energy_above_the_nearest_pair_eV": {"r2SCAN": -0.01}}]}}, "stable_charges_in_HSE06": [0, -2, -3], "charge_transition_levels": [{"transition": "(0/-2)", "above_valence_band_eV": {"HSE06": 1.24, "PBE0": 1.62, "r2SCAN": 0.17, "r2SCAN_in_the_large_cell": 0.12}, "below_conduction_band_in_HSE06_eV": 1.74}, {"transition": "(-2/-3)", "above_valence_band_eV": {"HSE06": 1.52, "PBE0": 1.91, "r2SCAN": 0.65, "r2SCAN_in_the_large_cell": 0.64}, "below_conduction_band_in_HSE06_eV": 1.46}], "levels_of_metastable_charges_between": [{"transition": "(0/-1)", "above_valence_band_eV": {"HSE06": 1.24, "PBE0": 1.61, "r2SCAN": -0.07, "r2SCAN_in_the_large_cell": -0.14}, "below_conduction_band_in_HSE06_eV": 1.75}, {"transition": "(-1/-2)", "above_valence_band_eV": {"HSE06": 1.24, "PBE0": 1.63, "r2SCAN": 0.42, "r2SCAN_in_the_large_cell": 0.38}, "below_conduction_band_in_HSE06_eV": 1.74}], "parts_alone": {"Mg_Zn": {"stable_charges_in_HSE06": [0], "charge_transition_levels": []}, "v_In": {"stable_charges_in_HSE06": [0, -2, -3], "charge_transition_levels": [{"transition": "(0/-2)", "above_valence_band_eV": {"HSE06": 1.38, "PBE0": 1.76, "r2SCAN": 0.25, "r2SCAN_in_the_large_cell": 0.26}, "below_conduction_band_in_HSE06_eV": 1.6}, {"transition": "(-2/-3)", "above_valence_band_eV": {"HSE06": 1.45, "PBE0": 1.84, "r2SCAN": 0.7, "r2SCAN_in_the_large_cell": 0.71}, "below_conduction_band_in_HSE06_eV": 1.53}], "levels_of_metastable_charges_between": [{"transition": "(0/-1)", "above_valence_band_eV": {"HSE06": 1.49, "PBE0": 1.86, "r2SCAN": 0.08, "r2SCAN_in_the_large_cell": 0.11}, "below_conduction_band_in_HSE06_eV": 1.49}, {"transition": "(-1/-2)", "above_valence_band_eV": {"HSE06": 1.27, "PBE0": 1.66, "r2SCAN": 0.43, "r2SCAN_in_the_large_cell": 0.41}, "below_conduction_band_in_HSE06_eV": 1.71}]}}, "states": [{"method": "HSE06", "charge": 1, "stable_for_fermi_levels_eV": null, "net_spin_μB": 0, "structure": "One Mg lies on a 5-fold site of Zn, with 5 O at 1.96 to 2.23 Å. A 6-fold site of In is empty, 3.57 Å from the Mg.", "energy_eV": {"HSE06": 7005.663}, "of_which_Kumagai_Oba_correction_eV": -0.187}, {"method": "HSE06", "charge": 0, "stable_for_fermi_levels_eV": [0.0, 1.24], "net_spin_μB": 1, "structure": "One O lies between the sites, with 1 O at 1.33 Å. One Mg lies on a 5-fold site of Zn, with 5 O at 1.94 to 2.29 Å. A 6-fold site of In is empty, 1.07 Å from the O and 3.51 Å from the Mg. A 4-fold site of O is empty, 1.96 Å from the O and 4.40 Å from the Mg. The two empty sites are 2.17 Å apart. Those two atoms are 4.52 Å apart. Its largest moments, in μB, are 0.73 on O and 0.21 on O.", "energy_eV": {"HSE06": 7002.994}, "of_which_Kumagai_Oba_correction_eV": 0, "nearest_atoms": ["O -0.13 1.10 -1.12", "Mg -0.51 -1.31 2.68", "O -0.37 2.40 -1.28", "O -0.49 -1.53 0.75", "O -0.42 0.63 3.09", "O 1.21 -2.25 3.06", "O -2.24 -2.33 2.99", "Zn 1.08 -0.35 -3.53", "O -0.43 -1.29 4.97", "In 2.89 0.69 -0.09", "In 1.08 -2.42 -0.15", "O -2.39 1.63 0.77", "O 1.41 1.68 0.95", "O -2.48 -0.58 -1.52", "O -0.63 0.52 -3.68", "O 2.72 -1.26 0.78", "Zn -0.53 2.46 -3.47", "O 1.06 -2.23 -3.34", "O 2.76 0.59 -3.38", "In 1.25 3.47 -0.13"], "next_state_found": {"method": "HSE06", "higher_by_eV": {"HSE06": 0.05}, "net_spin_μB": 1, "structure": "One O lies between the sites, with 1 O at 1.30 Å and 1 In at 2.18 Å. One Mg lies on a 5-fold site of Zn, with 5 O at 1.91 to 2.27 Å. A 6-fold site of In is empty, 1.50 Å from the O and 3.59 Å from the Mg. A 4-fold site of O is empty, 1.73 Å from the O and 5.57 Å from the Mg. The two empty sites are 2.17 Å apart. Those two atoms are 4.20 Å apart. Of the host's other atoms, these have drawn together: In–O from 3.38 to 2.35 Å. Of the host's other atoms, these have drawn apart: In–O from 2.17 to 2.82 Å. Its largest moments, in μB, are 0.52 on O and 0.43 on O."}}, {"method": "HSE06", "charge": -1, "stable_for_fermi_levels_eV": null, "net_spin_μB": 2, "structure": "One Mg lies on a 5-fold site of Zn, with 5 O at 1.96 to 2.11 Å. A 6-fold site of In is empty, 3.72 Å from the Mg. Its largest moments, in μB, are 0.94 on O and 0.93 on O.", "energy_eV": {"HSE06": 7004.23}, "of_which_Kumagai_Oba_correction_eV": 0.328}, {"method": "HSE06", "charge": -2, "stable_for_fermi_levels_eV": [1.24, 1.52], "net_spin_μB": 1, "structure": "One Mg lies on a 5-fold site of Zn, with 5 O at 1.96 to 2.11 Å. A 6-fold site of In is empty, 3.72 Å from the Mg. Its largest moments, in μB, are 0.94 on O.", "energy_eV": {"HSE06": 7005.475}, "of_which_Kumagai_Oba_correction_eV": 0.886, "nearest_atoms": ["Mg 0.82 0.47 1.60", "O 0.91 2.42 1.80", "O -0.89 -0.51 1.67", "O 2.56 -0.42 1.80", "O 1.01 0.58 -0.42", "O 0.92 0.53 3.71", "O -2.68 -1.54 -2.70", "O -0.78 1.64 -2.78", "O 1.04 -1.50 -2.80", "O -0.83 -2.62 -0.39", "O -2.69 0.59 -0.38"], "next_state_found": {"method": "HSE06", "higher_by_eV": {"HSE06": 0.08}, "net_spin_μB": 1, "structure": "One Mg lies on a 5-fold site of Zn, with 5 O at 1.90 to 2.25 Å. A 6-fold site of In is empty, 3.61 Å from the Mg. Its largest moments, in μB, are 0.93 on O."}}, {"method": "HSE06", "charge": -3, "stable_for_fermi_levels_eV": [1.52, 2.98], "net_spin_μB": 0, "structure": "One Mg lies on a 5-fold site of Zn, with 5 O at 1.90 to 2.25 Å. A 6-fold site of In is empty, 3.61 Å from the Mg.", "energy_eV": {"HSE06": 7006.994}, "of_which_Kumagai_Oba_correction_eV": 1.763, "nearest_atoms": ["Mg 0.83 0.48 1.53", "O 1.07 0.61 -0.36", "O 0.89 2.44 1.91", "O 2.57 -0.44 1.92", "O -0.90 -0.51 1.77", "O 0.91 0.52 3.77", "O -2.71 -1.55 -2.62", "O -0.81 1.67 -2.73", "O -0.86 -2.65 -0.31", "O 1.06 -1.54 -2.74", "O -2.74 0.58 -0.30"], "next_state_found": {"method": "HSE06", "higher_by_eV": {"HSE06": 0.17}, "net_spin_μB": 0, "structure": "One Mg lies on a 5-fold site of Zn, with 5 O at 1.91 to 2.26 Å. A 6-fold site of In is empty, 3.56 Å from the Mg."}}], "search": {"charges_tried": [-5, -4, -3, -2, -1, 0, 1, 2], "r2SCAN_relaxations_in_the_small_cell": 309, "r2SCAN_relaxations_in_the_main_cell": 36, "HSE06_relaxations": 25}, "host_crystal": {"lattice": "relaxed in r²SCAN", "primitive_cell_Å": ["6.6339 0.0247 0.0277", "-1.6478 2.8541 0.0000", "1.6985 0.9806 8.6079"], "atoms_Å": ["Ga 1.6543 2.8578 0.0470", "In 1.6927 2.8800 5.5759", "Ga 0.0327 1.9216 2.4968", "O 1.6350 2.8467 2.2002", "O 0.0520 1.9327 0.3436", "O 6.6606 1.9428 4.4664", "O 5.0066 0.9878 6.7130", "Zn 1.6929 0.9774 8.5639", "In 5.0097 2.8923 5.5897", "Zn 3.3403 1.9285 2.5878", "O 5.0529 2.9173 2.3209", "O 3.2680 1.8868 0.2505", "O 3.3670 1.9440 4.5695", "O 1.6662 0.9620 6.5822"], "static_permittivity_in_r2SCAN_xx_yy_zz": [9.2, 9.1, 17.2], "supercells": {"small": {"atoms": 84, "nearest_image_Å": 9.9}, "main": {"atoms": 168, "nearest_image_Å": 13.2, "matrix": [[-2, -3, 1], [0, 3, -1], [-1, -3, -1]], "k_point": [0.147, 0.187, -0.292]}, "large": {"atoms": 336, "nearest_image_Å": 17.3}}}, "notes_on_the_results": {"notes_with_values_in_HSE06_unless_they_name_another_method": ["Mg_Zn–v_In(0) has more of the host's atoms off their sites than at -3, so its further carriers may be held by the rearranged host as much as by the defect.", "Mg_Zn–v_In(-2) is metastable: in r²SCAN the same atoms are 0.36 eV lower as another defect, which isn't counted and wasn't itself searched. There: One Mg lies on a 6-fold site of In, with 6 O at 2.08 to 2.19 Å. A 5-fold site of Zn is empty, 3.59 Å from the Mg. Its largest moments, in μB, are 0.67 on O.", "Mg_Zn–v_In(-3) is metastable: in r²SCAN the same atoms are 0.21 eV lower as another defect, which isn't counted and wasn't itself searched. There: One Ga lies on a 5-fold site of Zn, with 4 O at 1.82 to 1.91 Å. One Mg lies on a 5-fold site of Zn, with 5 O at 1.96 to 2.13 Å. One Zn lies on a 5-fold site of Ga, with 5 O at 1.99 to 2.30 Å. A 6-fold site of In is empty, 3.53 Å from the Ga and 5.93 Å from the Zn.", "In HSE06, for Fermi levels from 0.00 to 1.33 eV, the atoms of Mg_Zn–v_In are lowest at the charge +1, by up to 1.50 eV, with an atom on or near another's site. That is taken as another defect and isn't counted, so the charges that are given as stable there are only metastable. There: One O lies 0.78 Å from a 6-fold site of In, with 1 O at 1.19 Å. One Mg lies on a 5-fold site of Zn, with 5 O at 1.95 to 2.27 Å. A 4-fold site of O is empty, 1.72 Å from the O and 4.42 Å from the Mg. Those two atoms are 4.19 Å apart. Its largest moments, in μB, are 1.07 on O and 0.80 on O.", "In r²SCAN, at some Fermi levels, the atoms of Mg_Zn–v_In are lower as another defect of charge -2, which isn't counted. There: One Mg lies on a 6-fold site of In, with 6 O at 2.08 to 2.19 Å. A 5-fold site of Zn is empty, 3.59 Å from the Mg. Its largest moments, in μB, are 0.67 on O.", "v_In(0) has more of the host's atoms off their sites than at -3, so its further carriers may be held by the rearranged host as much as by the defect.", "v_In(+1) has a state in which atoms of the host have joined or left their sites to take the further holes, which isn't counted. It would lie under the less positive charges for a Fermi level below 0.60 eV."]}, "run_times": ["search of many r²SCAN relaxations, four at a time, in the small cell, 12 runs (83 to 84 atoms): 599 to 2,908 s each on 16 vCPUs (AMD EPYC).", "r²SCAN relaxation, in the main cell, 39 runs: 80 to 475 s each on 8 vCPUs (AMD EPYC).", "HSE06 band edges, in the primitive cell (14 atoms): 20 s on 32 vCPUs (AMD EPYC).", "r²SCAN band edges, in the primitive cell, 2 runs (14 atoms): 8 to 75 s each on 32 vCPUs (AMD EPYC).", "HSE06 relaxation, in the main cell, 26 runs: 7 to 36 s each on one H100.", "r²SCAN relaxation, in the large cell: 64 s on 32 vCPUs (AMD EPYC).", "r²SCAN relaxation, in the large cell, 4 runs: 7 to 16 s each on one H100.", "PBE0 relaxation, in the main cell, 5 runs: 7 to 12 s each on one H100.", "PBE0 band edges, in the primitive cell (14 atoms): 19 s on 32 vCPUs (AMD EPYC)."]}